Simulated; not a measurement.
{"formula": "Rh5AgZn6", "space_group": "Immm", "property": "optical response and colour of a metal", "method": {"name": "r²SCAN", "program": "dft", "known_error": "In our tests on 21 metals, its reflectance near 633 nm missed the measured one by 4 percentage points in the median, but by 19 to 28 in copper, TiN and AuAl₂, and in an earlier test by 38 in VN."}, "notes": ["The spectrum is that of independent particles, without local fields or spin–orbit coupling. The free electrons' damping isn't calculated, but taken as 0.1 eV. The transitions between bands are smeared by 0.1 eV, and their lifetimes, which would smooth peaks and dips, are left out.", "A reflectance is a flat surface's at normal incidence, and the colour is that of its mirror reflection in daylight. They and ε are means over polarisations. The film is free-standing and has that mean ε, and the sunlight is AM1.5G. The sphere is far smaller than the wavelength, and a value for a range is a mean over photon energy.", "The lowest plasmon is taken as the first energy at which ε₁ rises through zero with an ε₂ under 2, or under 5 if that zero is sharp. The strongest peak of energy loss can lie far higher. Over 8 eV ε₁ often grazes zero, so the plasmon can be many eV wide, and another zero could have counted. Its energy hasn't been tested against measurement."], "values": {"unscreened_plasma_energy_of_free_electrons_eV": 5.12, "least_unscreened_plasma_energy_over_polarisations_eV": 4.68, "polarisation_of_plasmon_and_onset": "along a", "lowest_plasmon_eV": 18.68, "interband_onset_eV": null, "reflectance_percent": {"450 nm": 53, "550 nm": 55, "633 nm": 55, "650 nm": 55}, "permittivity_at_633_nm": {"ε1": -1.9, "ε2": 19}, "interband_ε2": {"0.5 eV": 51, "0.75 eV": 23, "1 eV": 18, "1.25 eV": 17, "1.5 eV": 18, "2 eV": 19, "3 eV": 9.8, "5 eV": 7.3}, "plasmonic_quality_−ε1/ε2_at_633_nm": 0.1, "colour_CIELAB": {"L*": 79, "a*": -1, "b*": 2, "C*": 3}, "sunlight_absorbed_by_an_opaque_piece_percent": 40, "daylight_through_a_10_nm_film_percent": 25, "width_of_hyperbolic_range_eV": 0.0, "absorption_of_a_small_sphere_in_water_um2_per_um3": {"400 to 700 nm": 19, "700 to 1350 nm": 6.9}, "mean_interband_ε2_from_800_to_2500_nm": 22}, "structure": {"cell": {"a": 4.235, "b": 6.053, "c": 12.703}, "sites": [["Rh", "2a", 0, 0, 0], ["Rh", "4i", 0, 0, 0.3396], ["Rh", "4j", 0.5, 0, 0.168], ["Ag", "2d", 0.5, 0, 0.5], ["Zn", "4h", 0, 0.2639, 0.5], ["Zn", "8l", 0, 0.2427, 0.171]], "relaxed_in": "r²SCAN", "starting_structure": "a calculated one from the Alexandria database"}, "ground_state": {"method": "r²SCAN", "program": "dft", "energy_above_hull_meV_per_atom": 0, "magnetic_order": "none"}, "notes_on_the_results": {"notes": ["The free electrons' plasma energy is 5.12 eV (5.6 along a, 5.0 along b and 4.7 along c). The plasmon is given for light polarised along a, where the crystal conducts best. That polarisation's ε₁ first rises through zero at 4.02 eV, but with an ε₂ of 6.0 that is too damped to count as a plasmon. The lowest zero that is sharp, or has little loss, is the plasmon at 18.68 eV.", "Up to 8 eV, the mean ε₂ of the transitions between bands has a local peak of 8.2 at 5.2 eV. For light polarised along a, the ε₂ of the transitions between bands is already over 1 at 0.3 eV, the lowest energy that is looked at, so no onset is given. A clear window, in which it stays under 1 just above the plasmon, is looked for only where the plasmon lies under 5 eV.", "Between 0.5 and 5 eV, a small sphere of it in water absorbs with its most prominent peak at 4.00 eV, where its cross-section for each volume is 53 μm² per μm³ and ε is −0.10 + 6.0i. The sphere's plasmon needs ε₁ near −3.5 and a small ε₂.", "From 5.73 eV to 5.96 eV, ε₁ is negative for one polarisation and positive for another, and that is the widest of several such stretches. But to count as hyperbolic it has to be larger in size than ε₂ in both, and no such range is 0.05 eV wide. Within that stretch it comes nearest at 5.84 eV, where ε is −0.40 + 5.5i along a, 0.15 + 5.8i along b and −0.35 + 5.5i along c."]}, "run_times": {"this_property": ["r²SCAN single point with independent-particle optics (12 atoms, 360 k-points, 180-point k-mesh for the optics, 166 bands, k·p interpolation between the k-points): 3.5 min on 4 vCPUs (AMD EPYC)."]}}